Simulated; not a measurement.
{"formula": "Hf4ZrIn", "space_group": "C2/m", "property": "relaxed structure and formation energy", "method": {"name": "r²SCAN", "program": "dft", "known_error": "On alloys and other crystals with few anions or none in our tests, it missed measured formation enthalpies by 0.05 eV per atom and volumes by 1.5% on average. Its competing phases and elements may have used any of our builds. Put on one zero, their energies agreed within 0.13 meV per atom in nine of ten, but about one magnetic run in fifty ended in another state."}, "notes": ["A learned potential took the relaxation's first steps, and DFT finished it. No distortion of lower symmetry was looked for, except any that an order of spins or orbitals brings, so the crystal may be unstable against one.", "The values with spin–orbit coupling rest on a further run, with no atom moved. All the others leave it out.", "The hull is built from a list of measured and predicted phases of these elements, in the same method. Most of those were relaxed by a learned potential and then loosely by DFT, which in a few left the potential's cell as it was.", "In our tests the cohesive energies of 22 transition metals missed by 0.4 eV per atom on average, and a compound carries its elements' errors in proportion.", "The states at the Fermi level are averaged over about 0.1 eV.", "A label such as Hf1 counts that element's sites, in the structure's order.", "The formation energy is relative to hcp Hf, ω-Zr (lower in r²SCAN than its usual form) and tetragonal In.", "Our list of phases has no other structure of this formula, so none was compared."], "values": {"formation_energy_eV_per_atom": -0.065, "energy_above_hull_meV_per_atom": 85, "cohesive_energy_eV_per_atom": 5.65, "band_gap_eV": 0.0, "states_at_fermi_level_per_eV_per_atom": 1.03, "unenhanced_sommerfeld_coefficient_mJ_per_K2_per_mol_of_atoms": 2.44, "density_g_per_cm3": 11.47, "volume_Å3_per_atom": 22.19, "magnetic_order": "none", "formation_energy_with_spin_orbit_eV_per_atom": -0.067, "band_gap_with_spin_orbit_eV": 0.0, "states_at_fermi_level_with_spin_orbit_per_eV_per_atom": 1.04, "dimensions_of_bonding": 3, "is_polar": false, "nearest_neighbours_Å": {"Hf–Hf": 3.03, "Hf–In": 3.12, "Hf–Zr": 3.13}, "neighbours": {"Hf1": "7 Hf at 3.03 to 3.21 Å, 3 Zr (2 at 3.13 and 1 at 3.19 Å) and 2 In at 3.14 Å [cuboctahedron]", "Hf2": "3 In (1 at 3.12 and 2 at 3.16 Å), 7 Hf at 3.14 to 3.18 Å and 2 Zr at 3.17 Å [cuboctahedron]", "Zr": "10 Hf (4 at 3.13, 4 at 3.17 and 2 at 3.19 Å) and 2 In at 3.16 Å [cuboctahedron]", "In": "10 Hf (2 at 3.12, 4 at 3.14 and 4 at 3.16 Å) and 2 Zr at 3.16 Å [cuboctahedron]"}, "lowest_mixture_of_other_formulas": [{"formula": "Hf", "share_of_atoms": 0.467}, {"formula": "Hf3In", "space_group": "I4/mmm", "share_of_atoms": 0.267, "formation_energy_eV_per_atom": -0.185, "structure_is_by_analogy": true}, {"formula": "Zr5In3", "space_group": "I4/mcm", "share_of_atoms": 0.267, "formation_energy_eV_per_atom": -0.375, "structure_is_by_analogy": true}], "energy_above_that_mixture_meV_per_atom": 85}, "structure": {"cell": {"a": 5.477, "b": 9.397, "c": 5.497, "beta": 109.74}, "sites": [["Hf", "4g", 0, 0.339, 0], ["Hf", "4h", 0, 0.1684, 0.5], ["Zr", "2a", 0, 0, 0], ["In", "2d", 0, 0.5, 0.5]], "relaxed_in": "r²SCAN", "before_relaxation": {"source": "a calculated one from the Alexandria database", "space_group": "C2/m", "cell": {"a": 5.488, "b": 9.426, "c": 5.495, "beta": 109.68}, "sites": [["Hf", "4g", 0, 0.3385, 0], ["Hf", "4h", 0, 0.1681, 0.5], ["Zr", "2a", 0, 0, 0], ["In", "2d", 0, 0.5, 0.5]]}}, "notes_on_the_results": {"notes": ["No lower state came from starting with parallel or opposed spins."]}, "run_times": {"relaxation_and_ground_state": ["The learned potential PET-MAD, first guess at the structure, which DFT may not use (6 atoms): 11 s on 4 vCPUs (Intel Xeon).", "r²SCAN single point, 13 runs (6 atoms): from 20 s (294 k-points, light settings) to 73 s (256 k-points, spin-polarised, light settings) on 4 vCPUs (Intel Xeon), summing to 9.3 min.", "r²SCAN single point, 5 runs (12 atoms, spin-polarised, light settings): from 10 s (128 k-points) to 24 s (144 k-points) on 16 vCPUs (AMD EPYC), summing to 77 s.", "r²SCAN relaxation (6 atoms, 288 k-points, 5 steps): 10 s on 16 vCPUs (AMD EPYC).", "r²SCAN single point with band energies (6 atoms, 7×7×7 k-mesh, bands at 476 k-points): 13 s on 16 vCPUs (AMD EPYC).", "r²SCAN single point with density of states (6 atoms, 135 k-points, 1,080-point k-mesh for the density of states): 26 s on 16 vCPUs (Intel Xeon).", "r²SCAN+SOC single point with density of states (6 atoms, 135 k-points, 1,080-point k-mesh for the density of states): 28 s on 16 vCPUs (AMD EPYC).", "Together these used 79 vCPU-minutes."]}}